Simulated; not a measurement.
{"formula": "Tb3WO6(BO3)", "space_group": "P6_3", "property": "point defect", "of": {"defect": "interstitial W"}, "method": {"name": "HSE06 supercell at one k-point, with the atoms held where r²SCAN left them after a search in PBEsol, and corrected for its size", "program": "VASP 6.6.1, with our DFT code for the band gap and the permittivities, and pydefect 0.10.1 for the correction"}, "notes": ["Charges from +6 to 0 were calculated, in a supercell of 84 atoms whose images lie 10.0 Å apart. There, at one mean-value k-point, away from Γ, VASP relaxed 23 defect structures with PBEsol, and then, with r²SCAN, the best at each charge that the defect held. A relaxation stops, often at its first step in the second functional, once it is predicted to gain under 4 meV more in the first or 8 meV in the second, and that gain is counted. One that runs out of steps may have up to 50 meV left. The size correction (after Kumagai and Oba) uses a static permittivity of 14.2 to 15.8 by axis.", "Each charge's spin was chosen at a k-point that splits degenerate levels, and in PBEsol unless another came close there, so a higher one may be the true one. Only its likeliest places were calculated, so a lower one may have been missed. Only the nearest neighbours are listed, so longer bonds may be left out.", "In such a compound of W, HSE06's gap may be too wide as well as too narrow, and the levels' depths err with it.", "The remaining notes are on the crystal's structure and ground state.", "Tb is calculated as trivalent, with its 4f electrons held in the core, so their moment and levels are left out. Its PAW file is pslibrary's, regenerated with an added f projector that was set by agreement with VASP.", "Tb's filled 4f level can really lie above the anions' bands, and narrow the gap greatly.", "The gap in r²SCAN is usually too narrow, unless a real 4f level lies inside it.", "The ground state's values with spin–orbit coupling are our DFT code's without it, plus the changes that VASP finds in r²SCAN, since our DFT code can't add it with our PAW files that hold 4f electrons in the core."], "caution": "Some of these results are doubtful; see the notes after them.", "values": {"host_band_gap_eV": 4.86, "stable_charges": [6, 5, 4, 3, 2, 1, 0], "further_charges_may_be_stable": true, "transition_levels": [{"charges": "+6/+5", "above_valence_band_eV": 1.54, "below_conduction_band_eV": 3.32}, {"charges": "+5/+4", "above_valence_band_eV": 1.81, "below_conduction_band_eV": 3.05}, {"charges": "+4/+3", "above_valence_band_eV": 2.76, "below_conduction_band_eV": 2.1}, {"charges": "+3/+2", "above_valence_band_eV": 3.33, "below_conduction_band_eV": 1.53}, {"charges": "+2/+1", "above_valence_band_eV": 3.97, "below_conduction_band_eV": 0.89}, {"charges": "+1/0", "above_valence_band_eV": 4.4, "below_conduction_band_eV": 0.46}]}, "structure": {"cell": {"a": 8.478, "c": 5.363}, "sites": [["Tb", "6c", 0.0833, 0.358, 0], ["W", "2b", "1/3", "2/3", 0.458], ["B", "2a", 0, 0, 0.3368], ["O", "6c", 0.0523, 0.181, 0.3462], ["O", "6c", 0.1337, 0.619, 0.2245], ["O", "6c", 0.1977, 0.7315, 0.6653]], "relaxed_in": "r²SCAN", "starting_structure": "a calculated one from the Materials Project"}, "ground_state": {"method": "r²SCAN", "program": "our DFT code", "energy_above_hull_meV_per_atom": 3, "magnetic_order_without_4f_moments": "none"}, "notes_on_the_results": {"notes": ["VASP then ran HSE06 on seven of the defect's structures and on the perfect cell, with the atoms held. Those are the states that were stable in r²SCAN or might become so, with any other spin that lay lowest in PBEsol but that neither of the two could hold, and the hybrid hasn't tested any other charge. The valence-band top is the perfect cell's highest level, moved by r²SCAN's step from its k-point to the true top, and the gap of 4.9 eV is HSE06's by our DFT code. These values leave out spin–orbit coupling, which narrows the ground state's gap by 0.06 eV. The 4f electrons of Tb are held in the core, so any band edge, level or trapping that they would bring is left out.", "As the Fermi level rises through the gap, the defect's charge goes from +6 to +5, then +4, then +3, then +2, then +1, then 0. (+6/+5) lies 1.54 eV above the valence-band top and 3.32 eV below the conduction-band bottom. (+5/+4) lies 1.81 eV above the valence-band top and 3.05 eV below the conduction-band bottom. (+4/+3) lies 2.76 eV above the valence-band top and 2.10 eV below the conduction-band bottom. (+3/+2) lies 3.33 eV above the valence-band top and 1.53 eV below the conduction-band bottom. (+2/+1) lies 3.97 eV above the valence-band top and 0.89 eV below the conduction-band bottom. (+1/0) lies 4.40 eV above the valence-band top and 0.46 eV below the conduction-band bottom. No negative state was found to be stable in the gap.", "Counting from the valence-band top, the study from r²SCAN's energies, in the same gap, has (+6/+5) at 1.69 eV; (+5/+4) at 1.79 eV; (+4/+3) at 2.86 eV; (+3/+2) at 3.36 eV; (+2/+1) at 3.93 eV; (+1/0) at 4.26 eV.", "At a charge of +4, it has 5 O at 1.83 to 2.12 Å, and one O atom has moved 0.9 Å towards it. At a charge of +3, with one unpaired electron and 79% of the atoms' spin on one W, it has 7 O at 1.97 to 2.28 Å, and one O atom has moved 0.9 Å towards it. At a charge of +5, with one unpaired electron and 77% of the atoms' spin on one W, it has 6 O at 1.82 to 2.17 Å, and one O atom has moved 0.8 Å towards it. At a charge of +2, it has 7 O at 2.01 to 2.30 Å, and one O atom has moved 0.9 Å towards it. At a charge of +6, it has 6 O at 1.83 to 2.05 Å, and one O atom has moved 0.9 Å towards it.", "Where W has a partly filled d or f shell, its levels are less sure, since its structures and spins come from semilocal functionals, and a hybrid too can misplace such a shell. A real Tb ion may take a hole itself, and turn tetravalent, so a state or level that has holes on other atoms may not be real. No run was made at a negative charge, since the search stops where PBEsol shows no level of the defect's own for more electrons, so such a state isn't ruled out. At a charge of +6 the correction for the cell's size is 5.1 eV. It takes the charge as a point, and hasn't been tested here at so high a charge, so what rests on that state is less sure than usual.", "In r²SCAN another spin lay about as low at a charge of +2. The hybrid may not have been run with that spin, so such a charge may be more stable than it seems here."], "on_the_method": {"known_error": "This sort of defect wasn't checked systematically, but donors' levels deeper than 0.1 eV were 0.3 eV from measured ones on average, and anion vacancies' 0.5 eV."}}, "run_times": {"this_property": ["Our DFT code, r²SCAN single point (28 atoms, 45 k-points): 21 s on 4 vCPUs (AMD EPYC).", "Our DFT code, HSE06 single point with band energies (28 atoms, 36 k-points, bands at 2 k-points): 3.3 min on 16 vCPUs (Intel Xeon).", "Our DFT code, r²SCAN single point with band energies (28 atoms, 96 k-points, bands at 4 k-points): 22 s on 4 vCPUs (Intel Xeon).", "Our DFT code, r²SCAN DFPT Γ-point phonons, permittivity and Born charges with their ground state (28 atoms, 45 k-points): 39 min on 4 vCPUs (AMD EPYC 9R45).", "pydefect, finite-size charge corrections, 34 runs: 2 to 4 s each on 4 vCPUs, summing to 87 s.", "Its runs, timed or not, include those on the perfect crystal, and the semilocal search for the defect's structures."]}}